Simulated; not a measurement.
{"formula": "Cu2ScO4", "space_group": "I4_1/a", "property": "a calculation that gave no result", "of": {"calculation": "the phonons' Boltzmann equation", "settings": {"functional": "r2SCAN", "temperature": 300, "grain": 100}}, "method": {"name": "the phonons' Boltzmann equation, for the crystal as relaxed in r²SCAN", "program": "dft"}, "notes": ["The remaining notes are on the crystal's structure and ground state.", "r²SCAN can choose the wrong magnetic order, or give one to a crystal that really has none."], "caution": "The crystal's structure or ground state is in some doubt; see the notes after the results.", "structure": {"origin_choice": 2, "cell": {"a": 5.434, "c": 9.365}, "sites": [["Cu", "8c", 0, 0, 0], ["Sc", "4b", 0, 0.25, 0.625], ["O", "16f", 0.1547, 0.0546, 0.8219]], "relaxed_in": "r²SCAN", "starting_structure": "a calculated one from the Alexandria database"}, "ground_state": {"method": "r²SCAN", "program": "dft", "energy_above_hull_meV_per_atom": 5, "magnetic_order": "antiferromagnetic"}, "notes_on_the_results": {"notes": ["The conductivity isn't settled, since in 2 of the first 2 pairs of displaced supercells the electrons settled with other magnetic moments than the crystal's at rest.", "The remaining notes are on the crystal's structure and ground state.", "In its magnetic order, a distortion strains the crystal by up to 2.2% and shifts atoms by up to 0.04 Å, which is averaged out in the structure that is given.", "Without a U, the gap in r²SCAN of a compound with moments on an open d shell can be several times too narrow."]}, "run_times": {"this_calculation": ["Drawing of randomly displaced supercells: 2 s on 4 vCPUs (AMD EPYC).", "r²SCAN single point, 4 runs (spin-polarised): from 75 s (42 atoms, 32 k-points) to 3.1 min (70 atoms, 24 k-points) on 16 vCPUs (AMD EPYC), summing to 8.4 min.", "Together these used 2.2 vCPU-hours."]}}